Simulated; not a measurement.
{"material": "amorphous SiO₂/largely crystalline HfO₂ with an oxide layer of 50% Al and 50% Ca, at 3.6×10¹⁴ cations/cm²", "family": "thinner and thicker dipole layers between amorphous silica and largely crystalline hafnia", "design": {"dopant": "Al", "codopant": "Ca", "share": 50, "cations": 4}, "added_cations_1e14_per_cm2": {"Al": 1.81, "Ca": 1.81}, "method": "Learned potentials made this structure. NEP89 quenched the two films, and PET-MAD relaxed them, and then, with every mass set to 25 u, melted the middle of the stack at 5000 K, held it at 3200 K for 4.5 ps, cooled it to 1400 K in 9 ps and then to 100 K, and relaxed it. r²SCAN at 500 eV (PAW, Γ point, dipole correction) then relaxed it for up to 12 steps, towards 0.12 eV/Å. Atoms tagged 0 stayed where the potentials put them, and those tagged 2 moved as one body. The undoped stacks' and crystalline oxides' values were calculated beforehand in the DFT code, with the same PAW files. A threshold shift is the vacuum step of a blank, which is the same stack with a layer of HfO₂, less this stack's. The blank's layer has as many cations as this one. What HSE06 adds to the blank is taken from a blank with eight. No cell was tested for whether bonds still join the silica to the hafnia.", "check_against_measurements": "At this dose the method failed its check. With La, Al and Y, mean shifts from the blank were 0.165 V off, where predicting no shift gives 0.166, though the three came out in the measured order. From the stack with no layer, which wasn't the check's zero, they were 0.05 V off. The measured values were interpolated or scaled from other doses, and the other elements and quantities are unchecked at this one. Measured with Al alone, in other stacks: +40 mV for each 10¹⁴/cm² (Suarez-Segovia et al., IEEE Electron Device Letters), and +0.12 V for 0.56 nm of its oxide (Zheng et al., IEEE Transactions on Electron Devices, 2022). No measured shift was compared for Ca.", "limits": "There is no silicon channel, gate metal or fixed charge, and the layer was put at the interface by hand. The potentials have no explicit long-range electrostatics. PET-MAD's energies favour large dipoles more than r²SCAN's do, so it probably exaggerates differences between layers. The slab's free faces can set its gap. The melt's height is fixed by an assumed volume for each oxide, which the added thickness mostly repeats.", "note": "This is one small glass. Its step scatters from glass to glass by 0.6 to 1.2 V, depending on the layer, so only the mean of many is a prediction. A state's shares are as the DFT code divides it among the atoms, and another division would give other shares.", "zero_of_the_shifts": "The blank only adds HfO₂ to HfO₂, which should shift nothing, yet its vacuum step lies 0.21 ± 0.05 V from that of the stack with no layer, for an unknown cause. So the zero of these shifts is unsure by about that much, and those from the blank were mostly more negative than the measured ones.", "threshold_shift_of_all_cells_V": {"mean": -0.305, "standard_error": 0.076, "cells": 128, "mean_from_the_stack_with_no_layer": -0.091}, "r2SCAN": {"vacuum_step_hafnia_less_silica_eV": -0.726, "slab_gap_eV": 4.508, "highest_filled_state_shares": {"O": 0.95, "Si": 0.0, "Hf": 0.04, "Ca": 0.0, "Al": 0.0}, "lowest_empty_state_shares": {"O": 0.4, "Si": 0.0, "Hf": 0.6, "Ca": 0.0, "Al": 0.0}, "threshold_shift_V": -0.262, "largest_force_left_eV_per_angstrom": 0.045, "dopants": {"Al": {"effective_coordination_number": 3.89, "oxygen_bond_angstrom": 1.756, "share_of_its_oxygens_on_Si": 0.62, "share_of_its_oxygens_on_Hf": 0.5}, "Ca": {"effective_coordination_number": 4.84, "oxygen_bond_angstrom": 2.327, "share_of_its_oxygens_on_Si": 0.67, "share_of_its_oxygens_on_Hf": 0.56}}, "Si_O_Si_bridges": 42, "oxygens_on_one_Si": 12, "O_O_bonds": 0}, "structure_from_the_learned_potentials": {"cell_angstrom": [10.5, 10.5, 28.0], "elements": "O O O O O O Si O O O O Si O Si O O O O O O Si Si O O O Si O O Si Si O O Si O O O Si Si O O O Si O Si O Si O O O O O Si Si Si O O Si Si O Si O Si O Si O O O Si O O O Si O O O Hf O O O Hf Hf Hf O O O Hf Hf O O O O O O O O O O O Hf O O Hf O Hf O Hf O O Hf Hf O O Hf O O Hf Hf Hf O O O O O Hf Hf Hf O O O O O O Hf O O O Hf Hf O O Hf Hf O O Ca O O O Ca O O Al Al", "tags": "100011010110110101000100011010111101001101001011100110001101101100100010121122221211212212122221111112212112212121122112222121111212211211122212111111111", "positions_angstrom": [[2.048, 5.97, 12.341], [0.661, 9.747, 8.441], [6.392, 0.08, 6.176], [7.056, 6.276, 8.066], [8.965, 1.476, 12.196], [6.513, 4.937, 10.123], [3.548, 4.322, 8.688], [10.293, 10.04, 15.41], [1.014, 5.761, 5.818], [3.532, 1.099, 12.131], [6.923, 1.318, 15.046], [2.032, 4.522, 6.117], [1.845, 9.635, 11.128], [7.153, 9.128, 10.15], [0.21, 8.219, 6.323], [8.565, 2.123, 9.75], [8.786, 9.761, 7.166], [3.463, 5.291, 9.983], [6.623, 9.384, 8.59], [3.448, 2.837, 9.335], [7.683, 5.137, 8.997], [5.215, 8.366, 12.302], [4.848, 4.446, 7.719], [6.923, 8.059, 6.241], [3.56, 4.6, 5.465], [10.448, 5.997, 9.852], [5.193, 6.95, 11.478], [0.083, 6.417, 8.23], [1.476, 10.36, 9.736], [8.781, 2.547, 8.19], [8.483, 10.044, 10.37], [3.805, 2.832, 14.327], [3.886, 2.579, 12.726], [2.902, 3.585, 11.907], [0.452, 0.403, 6.063], [10.0, 5.637, 13.3], [10.4, 6.648, 6.619], [6.131, 1.59, 6.744], [0.975, 4.785, 10.274], [5.854, 7.906, 13.73], [1.228, 3.154, 5.668], [0.588, 6.677, 12.659], [7.602, 1.926, 7.303], [0.953, 1.858, 6.629], [0.115, 7.083, 11.079], [5.069, 4.354, 6.112], [8.926, 5.452, 10.015], [3.791, 8.973, 12.592], [7.363, 5.66, 12.367], [2.431, 1.623, 7.239], [10.278, 2.245, 7.683], [6.683, 7.791, 15.097], [9.273, 0.944, 10.725], [3.51, 1.493, 8.431], [5.62, 2.829, 5.792], [5.017, 1.381, 7.897], [6.279, 10.473, 15.674], [6.629, 6.304, 11.121], [8.871, 6.285, 6.133], [2.368, 4.906, 11.167], [0.339, 0.936, 10.261], [7.275, 6.494, 6.474], [7.441, 7.536, 10.39], [2.747, 10.198, 12.397], [2.263, 4.556, 7.729], [8.531, 4.134, 8.058], [6.079, 9.425, 11.364], [10.399, 9.663, 6.996], [6.222, 5.468, 5.719], [3.064, 0.186, 9.24], [0.835, 7.831, 13.743], [7.186, 9.444, 7.055], [0.471, 3.943, 18.674], [4.035, 10.222, 22.522], [2.232, 4.24, 16.891], [0.512, 0.316, 17.12], [9.272, 2.576, 20.521], [7.531, 7.782, 22.477], [7.537, 10.225, 22.525], [5.782, 3.823, 22.105], [5.784, 2.468, 18.413], [7.534, 1.165, 21.0], [7.69, 6.508, 15.007], [3.972, 1.36, 18.849], [4.033, 2.53, 22.472], [3.832, 0.256, 16.882], [4.037, 6.41, 20.999], [9.284, 0.046, 20.711], [3.956, 9.217, 18.294], [4.032, 4.973, 22.53], [2.253, 6.682, 16.828], [2.278, 2.569, 20.52], [0.538, 4.969, 22.535], [9.279, 7.823, 20.519], [5.786, 0.047, 20.708], [7.546, 1.537, 18.914], [4.754, 10.252, 15.158], [1.877, 10.396, 13.708], [2.262, 2.816, 18.422], [7.734, 9.187, 18.566], [9.532, 1.654, 16.764], [5.787, 9.075, 22.097], [5.78, 2.573, 20.517], [5.757, 3.065, 14.854], [7.532, 4.974, 22.534], [9.159, 2.798, 18.325], [5.028, 2.139, 16.578], [0.528, 2.527, 22.475], [9.281, 3.824, 22.109], [5.925, 8.441, 18.408], [5.786, 5.294, 20.715], [2.163, 1.472, 16.892], [7.534, 6.413, 21.005], [4.138, 3.917, 18.56], [7.24, 3.894, 18.124], [2.288, 9.072, 22.098], [0.538, 6.407, 21.002], [9.288, 8.047, 18.496], [5.61, 4.802, 16.119], [2.294, 7.819, 20.513], [7.527, 2.531, 22.478], [4.041, 7.78, 22.47], [9.286, 5.297, 20.723], [2.284, 8.062, 18.253], [4.034, 1.161, 20.997], [0.516, 5.408, 17.298], [0.61, 6.664, 18.899], [5.983, 7.448, 16.572], [0.511, 1.443, 18.907], [0.543, 7.778, 22.469], [2.152, 9.402, 16.4], [2.286, 5.291, 20.712], [9.285, 9.076, 22.103], [5.511, 2.862, 12.64], [9.402, 6.825, 16.95], [0.536, 10.218, 22.528], [3.925, 5.344, 17.207], [7.608, 5.554, 17.012], [5.947, 10.339, 17.296], [2.282, 0.043, 20.709], [0.533, 1.159, 21.002], [2.284, 3.823, 22.105], [0.457, 9.192, 18.364], [5.787, 7.822, 20.513], [9.114, 1.305, 14.491], [7.7, 3.793, 14.203], [9.285, 4.377, 16.82], [4.079, 6.692, 18.737], [7.492, 3.268, 11.833], [7.334, 9.271, 15.29], [7.45, 6.622, 18.758], [1.188, 9.202, 14.746], [8.346, 5.396, 13.778]]}, "structure_after_r2SCAN": {"cell_angstrom": [10.5, 10.5, 28.0], "elements": "O O O O O O Si O O O O Si O Si O O O O O O Si Si O O O Si O O Si Si O O Si O O O Si Si O O O Si O Si O Si O O O O O Si Si Si O O Si Si O Si O Si O Si O O O Si O O O Si O O O Hf O O O Hf Hf Hf O O O Hf Hf O O O O O O O O O O O Hf O O Hf O Hf O Hf O O Hf Hf O O Hf O O Hf Hf Hf O O O O O Hf Hf Hf O O O O O O Hf O O O Hf Hf O O Hf Hf O O Ca O O O Ca O O Al Al", "tags": "100011010110110101000100011010111101001101001011100110001101101100100010121122221211212212122221111112212112212121122112222121111212211211122212111111111", "positions_angstrom": [[2.057, 6.044, 12.28], [0.661, 9.747, 8.441], [6.392, 0.08, 6.176], [7.056, 6.276, 8.066], [8.978, 1.511, 12.141], [6.491, 4.941, 10.087], [3.548, 4.322, 8.688], [10.266, 10.144, 15.287], [1.014, 5.761, 5.818], [3.529, 1.128, 11.988], [6.92, 1.381, 14.816], [2.032, 4.522, 6.117], [1.804, 9.627, 11.094], [7.172, 9.138, 10.135], [0.21, 8.219, 6.323], [8.554, 2.111, 9.731], [8.786, 9.761, 7.166], [3.451, 5.316, 9.957], [6.623, 9.384, 8.59], [3.448, 2.837, 9.335], [7.683, 5.137, 8.997], [5.171, 8.389, 12.201], [4.848, 4.446, 7.719], [6.923, 8.059, 6.241], [3.56, 4.6, 5.465], [10.436, 6.002, 9.834], [5.144, 6.991, 11.348], [0.083, 6.417, 8.23], [1.472, 10.372, 9.716], [8.781, 2.547, 8.19], [8.513, 10.038, 10.35], [3.812, 2.824, 14.211], [3.876, 2.599, 12.61], [2.849, 3.613, 11.866], [0.452, 0.403, 6.063], [10.011, 5.7, 13.196], [10.4, 6.648, 6.619], [6.131, 1.59, 6.744], [0.955, 4.795, 10.264], [5.768, 7.87, 13.618], [1.228, 3.154, 5.668], [0.594, 6.753, 12.576], [7.602, 1.926, 7.303], [0.953, 1.858, 6.629], [0.12, 7.137, 11.0], [5.069, 4.354, 6.112], [8.919, 5.447, 10.02], [3.76, 9.008, 12.503], [7.31, 5.691, 12.307], [2.431, 1.623, 7.239], [10.278, 2.245, 7.683], [6.681, 7.838, 14.924], [9.29, 0.947, 10.692], [3.51, 1.493, 8.431], [5.62, 2.829, 5.792], [5.017, 1.381, 7.897], [6.275, 10.532, 15.424], [6.586, 6.33, 11.061], [8.871, 6.285, 6.133], [2.351, 4.944, 11.135], [0.351, 0.975, 10.219], [7.275, 6.494, 6.474], [7.451, 7.547, 10.367], [2.738, 10.244, 12.312], [2.263, 4.556, 7.729], [8.531, 4.134, 8.058], [6.076, 9.452, 11.317], [10.399, 9.663, 6.996], [6.222, 5.468, 5.719], [3.064, 0.186, 9.24], [0.818, 7.928, 13.633], [7.186, 9.444, 7.055], [0.498, 4.099, 18.462], [4.05, 10.382, 22.31], [2.258, 4.389, 16.685], [0.54, 0.468, 16.952], [9.287, 2.735, 20.309], [7.547, 7.942, 22.265], [7.552, 10.385, 22.313], [5.798, 3.983, 21.893], [5.808, 2.661, 18.226], [7.549, 1.324, 20.788], [7.714, 6.583, 14.837], [4.003, 1.52, 18.638], [4.048, 2.689, 22.26], [3.858, 0.386, 16.68], [4.053, 6.569, 20.787], [9.3, 0.205, 20.499], [3.968, 9.368, 18.106], [4.047, 5.132, 22.318], [2.265, 6.837, 16.622], [2.293, 2.729, 20.307], [0.553, 5.129, 22.322], [9.295, 7.983, 20.307], [5.802, 0.206, 20.495], [7.557, 1.696, 18.695], [4.739, 10.36, 14.93], [1.862, 10.506, 13.604], [2.294, 2.973, 18.209], [7.747, 9.332, 18.366], [9.569, 1.815, 16.587], [5.802, 9.234, 21.885], [5.796, 2.732, 20.304], [5.764, 3.139, 14.693], [7.548, 5.134, 22.322], [9.178, 2.961, 18.128], [5.089, 2.227, 16.403], [0.543, 2.687, 22.263], [9.297, 3.984, 21.897], [5.939, 8.579, 18.217], [5.801, 5.453, 20.503], [2.195, 1.612, 16.696], [7.55, 6.572, 20.792], [4.157, 4.084, 18.338], [7.271, 4.062, 17.947], [2.303, 9.231, 21.885], [0.554, 6.566, 20.79], [9.306, 8.211, 18.29], [5.619, 4.894, 15.908], [2.309, 7.978, 20.3], [7.542, 2.691, 22.265], [4.057, 7.94, 22.258], [9.301, 5.457, 20.51], [2.302, 8.206, 18.06], [4.049, 1.32, 20.785], [0.538, 5.554, 17.092], [0.626, 6.816, 18.685], [6.008, 7.52, 16.406], [0.536, 1.605, 18.703], [0.558, 7.937, 22.257], [2.158, 9.537, 16.231], [2.301, 5.451, 20.5], [9.3, 9.236, 21.89], [5.484, 2.937, 12.486], [9.412, 6.975, 16.754], [0.551, 10.378, 22.316], [3.94, 5.504, 16.985], [7.635, 5.711, 16.847], [5.965, 10.39, 17.041], [2.298, 0.203, 20.496], [0.549, 1.319, 20.79], [2.299, 3.983, 21.893], [0.478, 9.35, 18.194], [5.802, 7.982, 20.3], [9.122, 1.451, 14.384], [7.75, 3.814, 14.055], [9.302, 4.525, 16.619], [4.09, 6.842, 18.525], [7.495, 3.29, 11.741], [7.317, 9.326, 15.021], [7.478, 6.777, 18.576], [1.158, 9.308, 14.626], [8.364, 5.429, 13.656]]}, "run_times": ["melt and quench of 2 cells with the learned potential PET-MAD, 64 runs (153 atoms): 3,004 to 7,152 s each on 4 vCPUs (AMD EPYC).", "r²SCAN relaxation, 128 runs (153 atoms): 80 to 699 s each on 16 vCPUs (AMD EPYC, Intel Xeon).", "HSE06 single point, 4 runs (153 atoms): 375 to 753 s each on 16 vCPUs (AMD EPYC, Intel Xeon)."]}